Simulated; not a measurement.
{"material": "amorphous Hf₅₉Ti₂₃Zr₁₀Al₈ oxide", "family": "amorphous high-κ oxides", "design": {"base": "Hf", "second": "Al", "second_percent": 8, "third": "Zr", "third_percent": 10, "fourth": "Ti", "fourth_percent": 23, "nitrogen": 0}, "nominal_atomic_percent": {"Al": 2.7, "Hf": 19.93, "O": 66.22, "Ti": 7.77, "Zr": 3.38}, "method": "One cell of this glass, which learned potentials quenched from the melt and DFT then relaxed. One cell's values scatter about the glass's. Springs kept the hot anions from pairing. So fast a quench leaves more disorder than a real glass has, and the composition may really crystallise or unmix. VASP then calculated the cells in r²SCAN+rVV10 at one k-point, without spin. A cell counts as relaxed if no force is over 0.15 eV/Å. A learned potential proposes how the ions follow a strain or a field, and directions in which it slides are pinned. That can leave one cell's modulus a fifth too high. The moduli are Voigt's averages, an upper bound. Neighbours are counted within 1.32 times the cation's usual distance to its three nearest anions, and their means are over the cations. The mean bond length averages each kind of bond's median. The formation energy is from the elements' crystals and molecules, whose runs had their own cutoff and k-meshes, with no correction. The electrons' responses are plain r²SCAN's. The spectrum is of independent electrons on a finer mesh, with the empty bands raised by HSE06's shift. Tauc's line is fitted where α is 30,000 to 200,000 per cm, and no gap is given where it ends well below the cells' lowest transitions. The index is at 633 nm, from ε∞ in a finite field, with that spectrum's dispersion.", "check_against_measurements": {"summary": "Against measurements on dense films and bulk glasses of oxides and oxynitrides, this method's mean error, and its root-mean-square error in a change, were: density 1% low and 5% (45 cases); Young's modulus 18% low and 21% (29 cases); index 1% high and 3% (34 cases); dielectric constant κ 3% low and 37% (76 cases); Tauc gap 13% low and 23% (31 cases, and 1 with no value). Over amorphous materials of all sorts, they were 1% high and 2% for 50 bond lengths, and 1% high and 13% for 53 coordination numbers. No formation energy or thermal conductivity was compared.", "properties": {"density": {"bar": "met", "least_change_taken_as_resolved": "12%"}, "Young's modulus": {"bar": "missed, with an error in a change of 21% (23% among films), against a bar of 11% and 64% for predicting no change", "least_change_taken_as_resolved": "26%"}, "refractive index": {"bar": "missed, with an error in a change of 4.1% among films, against a bar of 3.5% and 19% for predicting no change", "least_change_taken_as_resolved": "7%"}, "dielectric constant κ": {"bar": "missed, with an error in a change of 37% (45% among films), against a bar of 15% and 90% for predicting no change", "least_change_taken_as_resolved": "57%"}, "Tauc gap": {"bar": "missed, with an error in a change of 23%, against a bar of 9% and 39% for predicting no change", "least_change_taken_as_resolved": "26%"}, "mean bond length": {"bar": "missed, with an error in a change of 2.7% among films, against a bar of 2% and 22% for predicting no change", "least_change_taken_as_resolved": "4%"}, "mean coordination number": {"bar": "missed, with an error in a change of 13% (15% among films), against a bar of 10% and 69% for predicting no change", "least_change_taken_as_resolved": "17%"}}}, "atoms_in_the_cell": {"Al": 4, "Hf": 20, "O": 68, "Ti": 8, "Zr": 3}, "density_g_per_cm3": 7.478, "youngs_modulus_gpa": 160.934, "mean_coordination": 6.229, "mean_bond_length_angstrom": 2.059, "formation_energy_ev_per_atom": -3.581, "bulk_modulus_gpa": 135.371, "shear_modulus_gpa": 61.809, "failures": [], "structure_from_the_learned_potential": {"cubic_cell_side_angstrom": 10.656, "positions_angstrom": {"Al": [[2.58, 6.334, 4.994], [6.08, 3.654, 7.692], [5.809, 5.507, 9.712], [3.371, 6.923, 0.493]], "Hf": [[0.293, 3.782, 1.021], [0.765, 7.0, 2.021], [8.053, 5.197, 1.482], [7.898, 8.494, 10.61], [2.982, 4.313, 9.604], [8.511, 8.25, 3.02], [9.121, 3.722, 8.732], [0.864, 3.368, 4.992], [2.556, 0.554, 4.987], [7.775, 0.913, 9.466], [4.595, 3.155, 4.927], [7.056, 1.138, 6.106], [8.203, 6.753, 7.729], [3.174, 9.963, 1.038], [3.218, 4.591, 2.429], [5.618, 10.394, 3.159], [2.156, 9.171, 7.307], [8.371, 1.191, 2.391], [4.317, 1.143, 8.399], [9.739, 10.441, 5.303]], "O": [[6.773, 2.998, 5.153], [10.238, 2.006, 1.723], [9.833, 7.22, 6.479], [2.038, 5.15, 7.999], [7.512, 9.914, 2.073], [7.885, 5.61, 5.912], [5.222, 2.197, 6.858], [1.959, 8.109, 0.712], [8.034, 3.544, 2.642], [4.445, 8.387, 0.318], [1.4, 3.687, 2.817], [0.606, 1.394, 4.307], [2.035, 7.385, 6.313], [9.665, 1.824, 9.152], [9.911, 5.385, 8.053], [9.141, 7.826, 9.196], [2.289, 0.0, 2.936], [6.562, 7.653, 6.7], [8.438, 6.118, 3.494], [6.386, 8.164, 3.515], [10.472, 7.452, 3.731], [3.32, 4.751, 4.531], [0.757, 10.315, 8.553], [2.026, 5.488, 0.769], [4.411, 1.108, 4.322], [4.078, 6.092, 9.814], [3.66, 3.426, 0.706], [2.649, 0.582, 7.179], [5.28, 4.725, 6.458], [1.207, 10.616, 0.642], [9.908, 8.222, 1.183], [6.376, 4.593, 0.522], [8.613, 0.228, 6.949], [2.348, 6.678, 3.255], [3.663, 10.251, 9.613], [1.182, 7.812, 8.668], [9.101, 10.179, 10.272], [7.527, 7.136, 1.349], [4.599, 0.616, 1.434], [6.497, 7.279, 9.431], [7.284, 4.992, 8.497], [4.726, 3.348, 2.906], [9.08, 4.179, 10.654], [0.266, 2.741, 6.887], [10.178, 5.491, 1.704], [8.431, 1.169, 4.504], [7.53, 2.529, 7.909], [0.906, 5.452, 5.409], [4.4, 6.226, 1.831], [0.973, 9.881, 5.767], [0.91, 3.451, 9.832], [9.594, 4.138, 4.752], [6.455, 1.524, 2.756], [4.116, 8.992, 2.726], [9.904, 10.263, 2.95], [3.611, 9.527, 5.632], [5.707, 1.662, 9.743], [4.946, 4.066, 8.948], [5.704, 10.369, 7.583], [6.234, 10.205, 5.136], [6.1, 5.362, 3.977], [4.401, 7.122, 5.064], [4.128, 8.366, 7.834], [7.661, 1.805, 0.553], [2.672, 2.547, 5.456], [8.642, 8.923, 4.846], [2.869, 2.402, 8.877], [6.605, 9.839, 9.879]], "Ti": [[5.235, 9.056, 6.318], [5.995, 6.123, 5.611], [7.78, 4.279, 4.318], [0.641, 0.592, 2.411], [4.819, 7.38, 3.225], [9.788, 6.179, 4.966], [0.885, 6.356, 7.484], [5.089, 8.841, 9.337]], "Zr": [[0.985, 1.712, 8.405], [5.561, 2.485, 1.08], [0.215, 9.105, 10.068]]}}, "structure_relaxed_by_dft": {"cubic_cell_side_angstrom": 10.638, "positions_angstrom": {"Al": [[2.578, 6.331, 4.989], [6.079, 3.633, 7.689], [5.799, 5.495, 9.693], [3.366, 6.921, 0.496]], "Hf": [[0.285, 3.783, 1.013], [0.761, 6.989, 2.008], [8.041, 5.175, 1.473], [7.873, 8.485, 10.602], [2.974, 4.306, 9.583], [8.494, 8.223, 3.014], [9.141, 3.704, 8.68], [0.844, 3.357, 4.989], [2.548, 0.567, 4.982], [7.767, 0.915, 9.451], [4.597, 3.16, 4.92], [7.05, 1.12, 6.096], [8.196, 6.745, 7.714], [3.163, 9.96, 1.027], [3.208, 4.572, 2.426], [5.599, 10.389, 3.146], [2.163, 9.16, 7.302], [8.361, 1.178, 2.381], [4.314, 1.133, 8.379], [9.73, 10.412, 5.289]], "O": [[6.764, 2.973, 5.143], [10.217, 2.012, 1.727], [9.819, 7.216, 6.459], [2.056, 5.13, 7.964], [7.495, 9.884, 2.063], [7.877, 5.597, 5.905], [5.219, 2.187, 6.845], [1.962, 8.105, 0.707], [8.022, 3.529, 2.642], [4.45, 8.378, 0.335], [1.387, 3.685, 2.832], [0.581, 1.386, 4.335], [2.037, 7.384, 6.3], [9.658, 1.813, 9.158], [9.906, 5.406, 8.046], [9.124, 7.834, 9.172], [2.296, 0.055, 2.921], [6.558, 7.627, 6.689], [8.409, 6.102, 3.491], [6.35, 8.132, 3.497], [10.449, 7.434, 3.716], [3.347, 4.767, 4.522], [0.768, 10.294, 8.544], [2.008, 5.49, 0.772], [4.407, 1.108, 4.323], [4.069, 6.091, 9.799], [3.63, 3.423, 0.712], [2.635, 0.601, 7.165], [5.288, 4.706, 6.453], [1.196, 10.604, 0.643], [9.88, 8.199, 1.179], [6.358, 4.575, 0.52], [8.612, 0.214, 6.941], [2.347, 6.681, 3.251], [3.64, 10.219, 9.586], [1.183, 7.785, 8.655], [9.077, 10.163, 10.258], [7.517, 7.109, 1.342], [4.605, 0.613, 1.416], [6.492, 7.254, 9.42], [7.285, 4.973, 8.481], [4.717, 3.329, 2.897], [9.079, 4.183, 10.617], [0.217, 2.786, 6.91], [10.153, 5.476, 1.728], [8.411, 1.143, 4.491], [7.534, 2.514, 7.882], [0.921, 5.444, 5.399], [4.385, 6.217, 1.832], [0.98, 9.859, 5.755], [0.906, 3.453, 9.804], [9.583, 4.143, 4.739], [6.448, 1.52, 2.757], [4.076, 9.003, 2.73], [9.896, 10.24, 2.937], [3.6, 9.527, 5.632], [5.707, 1.672, 9.702], [4.934, 4.063, 8.928], [5.701, 10.338, 7.563], [6.216, 10.174, 5.12], [6.092, 5.304, 3.986], [4.396, 7.125, 5.073], [4.12, 8.352, 7.819], [7.647, 1.805, 0.56], [2.663, 2.563, 5.448], [8.608, 8.9, 4.832], [2.871, 2.384, 8.891], [6.58, 9.829, 9.863]], "Ti": [[5.231, 9.031, 6.29], [5.982, 6.107, 5.601], [7.76, 4.262, 4.317], [0.643, 0.598, 2.392], [4.767, 7.388, 3.216], [9.772, 6.168, 4.953], [0.896, 6.342, 7.465], [5.084, 8.814, 9.322]], "Zr": [[0.99, 1.707, 8.395], [5.561, 2.486, 1.083], [0.198, 9.076, 10.035]]}}, "run_times": ["melt and quench on the learned potential PET-MAD-S 1.6 (with VASP's single points, to correct its pressure), 6 runs (98 to 103 atoms): 6,968 to 8,003 s each on 4 vCPUs (AMD EPYC).", "r²SCAN+rVV10 relaxation in VASP, 6 runs (98 to 103 atoms): 439 to 1,124 s each on 16 vCPUs (AMD EPYC, Intel Xeon).", "r²SCAN response to a field in VASP, 4 runs (98 to 101 atoms): 966 to 1,904 s each on 16 vCPUs (AMD EPYC, Intel Xeon).", "r²SCAN+rVV10 force constants in VASP, 4 runs (98 to 101 atoms): 666 to 792 s each on 16 vCPUs (AMD EPYC, Intel Xeon).", "r²SCAN+rVV10 elastic constants in VASP, 6 runs (98 to 103 atoms): 1,108 to 2,405 s each on 16 vCPUs (AMD EPYC, Intel Xeon).", "HSE06 levels in VASP, 4 runs (98 to 101 atoms): 200 to 380 s each on 16 vCPUs (AMD EPYC, Intel Xeon).", "r²SCAN optical spectrum in VASP, 4 runs (98 to 101 atoms): 517 to 1,317 s each on 16 vCPUs (AMD EPYC, Intel Xeon)."]}